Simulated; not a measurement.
{"subject": "A step of wet etching: the Si–Si bond of Si(SiH₃)(PH₂)(OH)–SiH₃, attacked in water by water, with 3 further water molecules", "context": "The cluster is a free molecule that stands for one site of silicon with phosphorus, with no lattice to hold it. The etchant is met in rinses and every aqueous bath. Clusters and etchants are crossed systematically, so this needn't be a workable etch, and one step's rate isn't a film's etch rate.", "cluster_smiles": "O[Si:1]([SiH3])(P)[SiH3:2]", "etchant_smiles": "[OH2:3]", "numbered_atoms": "1 is the centre, 2 leaves it, and 3 or an atom like it attacks. Protons on N, O, S and halogens are free to move, so the names are of the starting forms.", "total_charge": 0, "method": {"search": "A learned potential (OrbMol-v2), with a correction for the solvent that we fitted to DFT, searched at random for the complexes, intermediates and saddles, with protons passing directly or by way of the other molecules. It kept only paths on which the named etchant breaks the named bond, though a water may bind the centre too, and which leave the cluster's other bonds whole. So an attack by another of the molecules, on another bond or on a capping group may be faster. Most of that search ran on a quicker network that we taught to copy the potential, which then refined the lowest. All structures are closed shells, so no path by way of radicals, or of the solid's own electrons and holes, was searched.", "structures_and_vibrations": "B3LYP-D4 in PySCF, in a C-PCM continuum of water with SMD's radii (but at least 2 Å for metals), then converged the lowest candidates, followed each saddle downhill to both its ends by relaxations in short steps, and gave the vibrations, by differences of its forces. Its basis is def2-SVP on H to F, and def2-TZVP on heavier atoms without the main groups' f functions, with diffuse functions on N, chalcogens and halogens. Every structure, vibration and energy here is from DFT or beyond. ", "energies": "Final energies are single points by PySCF, in the def2-TZVPD basis with density fitting, in SMD's continuum of water at 25 °C, with SMD18's radii for Br and I and at least 2 Å for each metal. Elements past Kr have def2's scalar-relativistic core potentials, and there is no other relativity, no spin–orbit coupling and no counterpoise correction. The second continuum is C-PCM, with 1.2 times the van der Waals radii (1.32 Å for H, and at least 2.4 Å for metals) and no surface tensions. The values in a vacuum are on the same structures. There most ions with two or more negative charges don't bind their last electrons, which only the basis holds in. CCSD(T) is a composite estimate of its basis limit in a vacuum, with ωB97M-V's solvation energy added: Hartree–Fock in quadruple zeta, MP2's correlation extrapolated from triple and quadruple zeta (both by PySCF), and Psi4's DLPNO-CCSD(T) less its local MP2 in triple zeta, with its normal cut-offs, but for a tight one on pairs and looser ones on triples. The bases are jun-cc-pV(n+d)Z for H, B to F and Al to Cl, cc-pwCVnZ for the d block, and aug-cc-pwCVnZ less its highest diffuse shell for the heavier p block, with core potentials from Cu on. The d block's outer cores and the heavier p block's d shells are correlated, and other cores are frozen. On 14 small reactions of ours, the local approximation was 0.014 eV (0.6% of their mean size) from canonical CCSD(T) on average, and at most 0.04 eV (3%), and bound every complex a little too weakly.", "charges_and_bond_orders": "Charges, Wiberg's bond orders (both in intrinsic atomic orbitals) and frontier levels are ωB97M-V's in SMD. Atoms are numbered by their lines in that point's own structure, and angles are in degrees.", "free_energies": "A free energy adds to each method's energy the zero-point and thermal terms of a rigid rotor and harmonic oscillator, with Grimme's free-rotor entropy for soft modes, at 1 mol/L. Each state is the lowest arrangement that was found for it, with no symmetry number or entropy of conformers, so values are for one bond. Changes of conformer and of hydrogen bonds, the moves of protons away from an intermediate's centre or within the reactants' and products' complexes, and a metal's uptake of water are all taken to be fast.", "barriers_and_rates": "The barrier is the largest rise in free energy along the path, from the separate reactants, their complex, or any intermediate that is reached before that rise's top. B3LYP-D4, with estimated thermal terms, judges which minima off the path are so reached. But where such a minimum seemed deep enough to raise the barrier, and its way in lay within about 30 kJ/mol of that top, ωB97M-V at 25 °C settles it for all methods. Every method's barrier is along the path that is lowest by ωB97M-V, which needn't be its own lowest. Rates are Eyring's, with no tunnelling or recrossing. The continuum is that of pure water at 25 °C at every temperature, which is a rough stand-in for a hot or concentrated bath, and its own entropy is counted in the energy. Bringing molecules together costs a gas's entropy here, so a barrier from the separate reactants probably grows too fast with temperature, by roughly 15 kJ/mol in 100 K, and these rates give no reliable activation energy."}, "known_errors": "These calculations missed their check against measurements, in every method. On 31 measured rates of molecules in water, ωB97M-V's barriers are 13 kJ/mol (17%) off on average, which is over a hundredfold in rate. It orders 49 of 53 clearly different pairs of molecules' rates rightly, but its differences are about as far off as the measured ones are large. Against 19 etch rates of Si, Ge and their compounds, each taken as one site's barrier, it's 27 kJ/mol (30%) off, and orders only 16 of 21 clear pairs rightly, so it doesn't predict selectivities. Its 22 activation energies are 30 kJ/mol (51%) too low on average. No molecule tested an oxidation, fluoride's attack on Si, or any bond of Si or Ge but Si–O, and nothing tested HfO₂, ZrO₂, a low-k film or any III–V compound but AlN. For Si–Si and Si–H bonds, ωB97M-V's barriers are 4 kJ/mol (5%) off on average against five etch rates of silicon, in baths with no oxidant. In our own tests, three new searches in place of the one, with an earlier and less thorough way of following them up, moved 102 barriers by 4 kJ/mol (6%) on average, 13 of them by over 10, and by at most 26. Converging and vibrating the structures again in a triple-zeta basis on every atom moved 21 smaller cases' barriers by 1.2 kJ/mol (1.4%) on average, and by at most 4. The forces leave out the grid's response. Adding it, on a finer grid, moved 34 structures' free energies by 0.3 kJ/mol on average (0.4% of a typical barrier), and by at most 3.", "separate_reactants": {"about": "The zero of every level is the cluster alone at 1 mol/L, and the etchant together with its waters at 13.8 mol/L, which is pure water's 55.3 shared among such clusters, each in the continuum.", "cluster": {"centre": "Si2", "centre's_charge": 0.65, "centre's_neighbours": [{"atoms": "Si2–Si4", "group": "SiH₃, which leaves", "length_ang": 2.347, "bond_order": 0.97, "charge": 0.38}, {"atoms": "Si2–O1", "group": "OH", "length_ang": 1.676, "bond_order": 0.74, "charge": -0.9, "hydrogen_bonds_accepted": 0, "angle_from_the_leaving_atom": 105}, {"atoms": "Si2–Si3", "group": "SiH₃", "length_ang": 2.354, "bond_order": 0.95, "charge": 0.35, "angle_from_the_leaving_atom": 111}, {"atoms": "Si2–P5", "group": "PH₂", "length_ang": 2.27, "bond_order": 0.98, "charge": -0.15, "angle_from_the_leaving_atom": 108}], "highest_filled_eV": -9.195, "lowest_empty_eV": 0.845}, "etchant_with_its_waters": {"molecules": "4 H₂O", "highest_filled_eV": -11.552}}, "mechanism": "associative: the centre takes a new group, and the bond breaks afterwards", "lowest_path_found": [{"point": "the reactants' complex", "molecules": "Si₃H₉PO + 4 H₂O", "free_energy_at_25_C_kJ_per_mol": {"ωB97M-V": 16.2, "PBE0-D3(BJ)": 8.9, "r²SCAN-D4": 11.1, "LC-ωPBE-D3(BJ)": 13.8, "CCSD(T)": 17.2, "ωB97M-V in C-PCM": 16.3}, "energy_without_thermal_terms_by_ωB97M-V_kJ_per_mol": -29.7, "centre": "Si2", "centre's_charge": 0.65, "centre's_neighbours": [{"atoms": "Si2–Si5", "group": "SiH₃, which leaves", "length_ang": 2.348, "bond_order": 0.97, "charge": 0.38}, {"atoms": "Si2–O1", "group": "OH", "length_ang": 1.669, "bond_order": 0.75, "charge": -0.89, "hydrogen_bonds_accepted": 1, "angle_from_the_leaving_atom": 107}, {"atoms": "Si2–Si3", "group": "SiH₃", "length_ang": 2.35, "bond_order": 0.94, "charge": 0.36, "angle_from_the_leaving_atom": 113}, {"atoms": "Si2–P4", "group": "PH₂", "length_ang": 2.282, "bond_order": 0.94, "charge": -0.16, "angle_from_the_leaving_atom": 108}]}, {"point": "saddle 1", "what": "Between the two ends of its descents, Si2–O7 forms, H20 moves from O7 to O6 and H25 moves from O6 to O9.", "unstable_mode_per_cm": "411i", "that_mode_mostly_changes": ["O6–H25", "O9–H25"], "free_energy_at_25_C_kJ_per_mol": {"ωB97M-V": 94.5, "PBE0-D3(BJ)": 88.6, "r²SCAN-D4": 81.6, "LC-ωPBE-D3(BJ)": 96.9, "CCSD(T)": 103.8, "ωB97M-V in C-PCM": 102.8}, "energy_without_thermal_terms_by_ωB97M-V_kJ_per_mol": 50.4, "note": "By ωB97M-V, with the thermal terms, it lies under a neighbouring minimum, and so is no barrier from that side.", "centre": "Si2", "centre's_charge": 0.89, "centre's_neighbours": [{"atoms": "Si2–Si5", "group": "SiH₃, which leaves", "length_ang": 2.35, "bond_order": 0.93, "charge": 0.32}, {"atoms": "Si2–O1", "group": "OH", "length_ang": 1.728, "bond_order": 0.63, "charge": -0.84, "hydrogen_bonds_accepted": 1, "angle_from_the_leaving_atom": 118}, {"atoms": "Si2–Si3", "group": "SiH₃", "length_ang": 2.344, "bond_order": 0.93, "charge": 0.33, "angle_from_the_leaving_atom": 119}, {"atoms": "Si2–P4", "group": "PH₂", "length_ang": 2.651, "bond_order": 0.51, "charge": -0.46, "angle_from_the_leaving_atom": 85}, {"atoms": "Si2–O7", "group": "OH", "length_ang": 1.767, "bond_order": 0.55, "charge": -0.9, "hydrogen_bonds_accepted": 1, "angle_from_the_leaving_atom": 98}], "other_changing_bonds": [{"atoms": "O6–H20", "length_ang": 1.027, "bond_order": 0.66}, {"atoms": "O6–H25", "length_ang": 1.272, "bond_order": 0.36}, {"atoms": "O7–H20", "length_ang": 1.554, "bond_order": 0.18}, {"atoms": "O9–H25", "length_ang": 1.156, "bond_order": 0.47}], "other_imaginary_modes_counted_as_real_per_cm": ["42i"]}, {"point": "intermediate 1", "what": "an adduct", "molecules": "Si₃H₁₀PO₂⁻ + H₃O⁺ + 2 H₂O", "free_energy_at_25_C_kJ_per_mol": {"ωB97M-V": 99.2, "PBE0-D3(BJ)": 88.3, "r²SCAN-D4": 83.8, "LC-ωPBE-D3(BJ)": 100.3, "CCSD(T)": 109.0, "ωB97M-V in C-PCM": 105.6}, "energy_without_thermal_terms_by_ωB97M-V_kJ_per_mol": 41.6, "centre": "Si2", "centre's_charge": 0.89, "centre's_neighbours": [{"atoms": "Si2–Si5", "group": "SiH₃, which leaves", "length_ang": 2.512, "bond_order": 0.76, "charge": 0.13}, {"atoms": "Si2–O1", "group": "OH", "length_ang": 1.74, "bond_order": 0.61, "charge": -0.84, "hydrogen_bonds_accepted": 1, "angle_from_the_leaving_atom": 90}, {"atoms": "Si2–Si3", "group": "SiH₃", "length_ang": 2.362, "bond_order": 0.9, "charge": 0.3, "angle_from_the_leaving_atom": 91}, {"atoms": "Si2–P4", "group": "PH₂", "length_ang": 2.301, "bond_order": 0.86, "charge": -0.19, "angle_from_the_leaving_atom": 88}, {"atoms": "Si2–O9", "group": "OH", "length_ang": 1.8, "bond_order": 0.47, "charge": -0.9, "hydrogen_bonds_accepted": 1, "angle_from_the_leaving_atom": 174}]}, {"point": "saddle 2", "what": "Between the two ends of its descents, Si2–Si5 breaks, H10 moves from O1 to Si5 and H20 moves from O6 to O1.", "unstable_mode_per_cm": "66i", "that_mode_mostly_changes": ["Si2–Si5", "Si5–H10"], "free_energy_at_25_C_kJ_per_mol": {"ωB97M-V": 108.9, "PBE0-D3(BJ)": 105.1, "r²SCAN-D4": 104.0, "LC-ωPBE-D3(BJ)": 121.5, "CCSD(T)": 122.5, "ωB97M-V in C-PCM": 117.7}, "energy_without_thermal_terms_by_ωB97M-V_kJ_per_mol": 56.2, "centre": "Si2", "centre's_charge": 1.13, "centre's_neighbours": [{"atoms": "Si2–Si5", "group": "SiH₃, which leaves", "length_ang": 3.39, "bond_order": 0.17, "charge": -0.26}, {"atoms": "Si2–O1", "group": "OH", "length_ang": 1.685, "bond_order": 0.68, "charge": -0.86, "hydrogen_bonds_accepted": 1, "angle_from_the_leaving_atom": 74}, {"atoms": "Si2–Si3", "group": "SiH₃", "length_ang": 2.34, "bond_order": 0.93, "charge": 0.34, "angle_from_the_leaving_atom": 74}, {"atoms": "Si2–P4", "group": "PH₂", "length_ang": 2.269, "bond_order": 0.91, "charge": -0.18, "angle_from_the_leaving_atom": 80}, {"atoms": "Si2–O9", "group": "OH", "length_ang": 1.689, "bond_order": 0.68, "charge": -0.88, "hydrogen_bonds_accepted": 1, "angle_from_the_leaving_atom": 171}], "other_changing_bonds": [{"atoms": "Si5–H10", "length_ang": 2.521, "bond_order": 0.07}]}, {"point": "the products' complex", "molecules": "Si₂H₇PO₂ + SiH₄ + 3 H₂O", "free_energy_at_25_C_kJ_per_mol": {"ωB97M-V": -79.2, "PBE0-D3(BJ)": -60.2, "r²SCAN-D4": -72.0, "LC-ωPBE-D3(BJ)": -68.4, "CCSD(T)": -71.8, "ωB97M-V in C-PCM": -79.0}, "energy_without_thermal_terms_by_ωB97M-V_kJ_per_mol": -119.7, "centre": "Si2", "centre's_charge": 1.2, "centre's_neighbours": [{"atoms": "Si2–Si5", "group": "SiH₄, which leaves", "length_ang": 4.238, "bond_order": 0, "charge": 0.57}, {"atoms": "Si2–O1", "group": "OH", "length_ang": 1.649, "bond_order": 0.77, "charge": -0.92, "hydrogen_bonds_accepted": 0}, {"atoms": "Si2–Si3", "group": "SiH₃", "length_ang": 2.343, "bond_order": 0.94, "charge": 0.35}, {"atoms": "Si2–P4", "group": "PH₂", "length_ang": 2.276, "bond_order": 0.87, "charge": -0.21}, {"atoms": "Si2–O9", "group": "OH", "length_ang": 1.65, "bond_order": 0.78, "charge": -0.93, "hydrogen_bonds_accepted": 0}]}], "barrier": {"at_25_C_kJ_per_mol": {"ωB97M-V": 108.9, "PBE0-D3(BJ)": 105.1, "r²SCAN-D4": 104.0, "LC-ωPBE-D3(BJ)": 121.5, "CCSD(T)": 122.5, "ωB97M-V in C-PCM": 117.7}, "range_over_the_methods_kJ_per_mol": 18.5, "that_range_as_percent_of_ωB97M-V's_barrier": 17, "by_ωB97M-V_it_runs": "from the separate reactants to saddle 2", "its_parts_by_ωB97M-V_kJ_per_mol": {"energy_in_a_vacuum": 105.7, "the_continuum": -49.5, "zero_point_energy": 5.0, "thermal_enthalpy": -3.2, "minus_T_times_entropy": 50.9}, "the_same_rise_by_the_structures'_B3LYP-D4_kJ_per_mol": 117.5}, "rates": [{"celsius": 25, "barrier_by_ωB97M-V_kJ_per_mol": 108.9, "log10_of_the_rate_per_second_in_pure_water": {"ωB97M-V": -6.3, "PBE0-D3(BJ)": -5.6, "r²SCAN-D4": -5.4, "LC-ωPBE-D3(BJ)": -8.5, "CCSD(T)": -8.7, "ωB97M-V in C-PCM": -7.8}}, {"celsius": 80, "barrier_by_ωB97M-V_kJ_per_mol": 118.7, "log10_of_the_rate_per_second_in_pure_water": {"ωB97M-V": -4.7, "PBE0-D3(BJ)": -4.1, "r²SCAN-D4": -4.0, "LC-ωPBE-D3(BJ)": -6.5, "CCSD(T)": -6.7, "ωB97M-V in C-PCM": -6.0}}, {"celsius": 160, "barrier_by_ωB97M-V_kJ_per_mol": 133.0, "log10_of_the_rate_per_second_in_pure_water": {"ωB97M-V": -3.1, "PBE0-D3(BJ)": -2.6, "r²SCAN-D4": -2.5, "LC-ωPBE-D3(BJ)": -4.6, "CCSD(T)": -4.7, "ωB97M-V in C-PCM": -4.2}}], "net_reaction": {"about": "That bond's reaction with the neutral reagent, between separate molecules in the continuum with no explicit water, each at 1 mol/L but for water, which is pure. Against eight measured equilibria, ωB97M-V's net reactions are 28 kJ/mol (109%) too favourable for the four in which HF replaces a borate's OH, and 6 (47%) off on average for the rest.", "smiles": "O + O[Si]([SiH3])([SiH3])P >> O[Si](O)([SiH3])P + [SiH4]", "free_energy_at_25_C_kJ_per_mol": {"ωB97M-V": -107.1, "PBE0-D3(BJ)": -84.5, "r²SCAN-D4": -99.3, "LC-ωPBE-D3(BJ)": -92.3, "CCSD(T)": -100.8, "ωB97M-V in C-PCM": -111.3}, "energy_without_thermal_terms_by_ωB97M-V_kJ_per_mol": -91.9}, "other_saddles_or_held_points": {"about": "These are the structures' own B3LYP-D4 energies, with no thermal terms, above the reactants' complex. None is on the paths above.", "list": [{"between": ["the reactants' complex", "a side reaction's product"], "is_a_saddle": true, "energy_kJ_per_mol": 102.0, "changing_bonds_ang": ["Si–P 2.97", "O–H 2.46"]}, {"between": ["the reactants' complex", "an intermediate with the bond broken and a new group on the centre"], "is_a_saddle": true, "energy_kJ_per_mol": 104.7, "changing_bonds_ang": ["Si–Si 3.40"]}]}, "starts_in_the_search": 8814, "series": ["Si(SiH₃)(OH)R–SiH₃, in which what changes is the group R on the centre", "Si(SiH₃)(PH₂)(OH)–SiH₃ with each etchant"], "structures_ang": {"the separate cluster": ["O -1.918 -0.019 -0.529", "Si -0.349 0.055 0.056", "Si 0.765 -1.997 -0.238", "Si 0.691 1.771 -1.161", "P -0.199 0.569 2.262", "H -2.526 -0.655 -0.119", "H 0.119 -3.067 0.571", "H 0.737 -2.408 -1.667", "H 2.183 -1.870 0.192", "H 0.612 1.499 -2.621", "H 0.041 3.081 -0.886", "H 2.121 1.854 -0.766", "H -1.158 1.617 2.219", "H -1.119 -0.430 2.685"], "the reactants' complex": ["O -0.125 1.213 0.237", "Si -0.602 0.407 -1.145", "Si -2.890 0.755 -1.556", "P -0.185 -1.822 -0.889", "Si 0.763 1.187 -2.888", "O 0.448 -1.586 3.265", "O -1.248 0.376 2.476", "O 2.556 1.151 0.867", "O 2.445 -1.550 1.390", "H -0.569 0.932 1.093", "H -3.212 2.196 -1.746", "H -3.686 0.244 -0.407", "H -3.297 0.014 -2.779", "H -0.615 -2.173 -2.198", "H -1.414 -2.150 -0.254", "H 2.192 0.880 -2.609", "H 0.618 2.659 -3.046", "H 0.372 0.529 -4.163", "H 2.555 -0.588 1.183", "H 0.841 -1.423 4.136", "H -0.658 -0.357 2.795", "H -2.103 -0.044 2.295", "H 3.050 1.371 0.063", "H 1.606 1.254 0.619", "H 1.945 -1.898 0.630", "H 1.211 -1.577 2.630"], "saddle 1": ["O -1.023 -0.569 0.953", "Si 0.478 -0.614 0.099", "Si 2.409 0.316 1.046", "P 0.986 -2.749 1.586", "Si 0.688 -2.097 -1.712", "O -0.511 2.977 0.490", "O 0.051 0.838 -0.815", "O -2.233 0.501 -2.376", "O -2.035 1.637 1.801", "H -1.147 -1.315 1.560", "H 2.270 0.434 2.526", "H 3.585 -0.557 0.777", "H 2.771 1.682 0.552", "H 1.939 -3.393 0.749", "H 1.967 -2.251 2.490", "H -0.004 -3.395 -1.469", "H 2.130 -2.407 -1.930", "H 0.161 -1.569 -3.008", "H -1.705 0.718 1.485", "H -0.213 2.192 -0.101", "H -0.743 0.740 -1.391", "H -2.958 1.728 1.509", "H -2.510 1.300 -2.852", "H -2.036 -0.141 -3.077", "H -1.374 2.372 1.201", "H -0.942 3.622 -0.094"], "intermediate 1": ["O -0.336 1.374 -0.658", "Si 0.579 0.507 0.541", "Si 1.867 1.633 2.169", "P 0.551 -1.792 0.468", "Si 2.552 0.439 -1.013", "O -2.398 0.194 -1.644", "O -3.387 -0.066 0.670", "O -1.449 -2.141 -2.202", "O -0.946 0.528 1.496", "H 0.191 1.719 -1.392", "H 1.246 1.782 3.520", "H 3.177 0.950 2.370", "H 2.184 3.016 1.699", "H 0.264 -2.140 1.813", "H 1.935 -2.096 0.507", "H 3.828 0.026 -0.344", "H 2.402 -0.543 -2.141", "H 2.901 1.723 -1.716", "H -2.047 -0.723 -1.934", "H -1.575 0.709 -1.314", "H -3.591 -0.983 0.912", "H -2.929 0.034 -0.767", "H -0.914 -2.168 -3.012", "H -0.804 -2.247 -1.466", "H -0.821 0.142 2.375", "H -2.481 0.124 1.063"], "saddle 2": ["O -0.369 1.234 -0.487", "Si 0.225 0.476 0.896", "Si 1.907 1.660 2.010", "P 0.590 -1.733 0.531", "Si 2.829 0.637 -1.268", "O -2.421 0.115 -1.639", "O -3.626 -0.078 0.598", "O -1.449 -2.204 -2.176", "O -1.213 0.541 1.781", "H 0.402 1.302 -1.099", "H 1.563 1.817 3.456", "H 3.205 0.944 1.937", "H 2.059 3.024 1.441", "H 0.141 -2.185 1.803", "H 1.971 -1.775 0.835", "H 3.722 -0.498 -0.796", "H 2.917 0.364 -2.766", "H 3.854 1.761 -1.203", "H -2.066 -0.811 -1.906", "H -1.614 0.615 -1.276", "H -3.896 -0.980 0.835", "H -3.011 -0.017 -0.801", "H -0.991 -2.242 -3.032", "H -0.742 -2.293 -1.503", "H -1.172 0.221 2.696", "H -2.816 0.106 1.134"], "the products' complex": ["O -0.007 0.120 1.282", "Si 1.281 0.694 0.426", "Si 1.791 2.829 1.246", "P 0.718 0.667 -1.779", "Si -2.898 1.374 0.245", "O -1.269 -2.087 -2.205", "O 2.041 -2.872 0.189", "O -0.667 -2.375 0.433", "O 2.616 -0.259 0.604", "H -3.094 0.721 1.561", "H 2.111 2.800 2.699", "H 2.963 3.381 0.516", "H 0.634 3.738 1.033", "H 1.925 1.245 -2.252", "H -0.026 1.876 -1.773", "H -4.199 1.929 -0.212", "H -2.427 0.383 -0.749", "H -1.921 2.481 0.364", "H -1.295 -2.941 0.908", "H -2.171 -1.771 -2.375", "H 1.064 -2.843 0.327", "H -0.704 -1.299 -2.344", "H -0.989 -2.327 -0.504", "H -0.352 -0.775 1.026", "H 2.495 -1.235 0.446", "H 2.380 -3.452 0.888"]}, "run_times": ["search by a learned potential (OrbMol-v2) plus a model of solvation (26 atoms): 546 s on 32 vCPUs (AMD EPYC).", "convergence of saddles, with the descents to their ends, by B3LYP-D4 in C-PCM water, in PySCF, 5 runs (26 atoms): 710 to 2,006 s each on 8 vCPUs (AMD EPYC).", "relaxation of the lowest candidates by B3LYP-D4 in C-PCM water, in PySCF, 4 runs (26 atoms): 105 to 2,040 s each on 8 vCPUs (AMD EPYC).", "vibrations by B3LYP-D4 in C-PCM water, in PySCF, 6 runs (14 to 26 atoms): 127 to 954 s each on 16 vCPUs (AMD EPYC).", "search by a learned potential (OrbMol-v2) plus a model of solvation, 3 runs (12 to 14 atoms): 19 to 287 s each on 16 vCPUs (AMD EPYC).", "relaxation of the lowest candidates by B3LYP-D4 in C-PCM water, in PySCF, 5 runs (3 to 14 atoms): 15 to 156 s each on 4 vCPUs (AMD EPYC).", "vibrations by B3LYP-D4 in C-PCM water, in PySCF, 4 runs (3 to 12 atoms): 7 to 288 s each on 4 vCPUs (AMD EPYC, Intel Xeon).", "search by a learned potential (OrbMol-v2) plus a model of solvation, 2 runs (3 to 5 atoms): 10 to 16 s each on 4 vCPUs (AMD EPYC).", "def2-TZVPD single points in PySCF, in four functionals in SMD water, and in ωB97M-V also in C-PCM and a vacuum, 10 runs (3 to 26 atoms): 18 to 760 s each on 4 vCPUs (AMD EPYC)."]}